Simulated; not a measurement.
{"formula": "CaTe2O5", "space_group": "P2_1/c", "property": "relaxed structure and ground state", "method": {"name": "r²SCAN+rVV10", "program": "dft", "spin_orbit_shift_from": {"band gap": "r²SCAN+rVV10+SOC", "formation energy": "r²SCAN+rVV10+SOC"}, "in_general": "The crystal is relaxed with density functional theory in a plane-wave PAW code, using r²SCAN+rVV10, with spin. That is r²SCAN, a meta-GGA functional, with the nonlocal rVV10 term for dispersion forces. DFT starts from a learned potential's guess (PET-MAD or PET-OMat) where that lies near the starting structure, and from the starting structure too where the guess goes far. A few collinear magnetic orders are tried wherever a moment survives, and the relaxation keeps the starting symmetry unless such an order lowers it. All this is at 0 K, for perfectly ordered crystals, without zero-point energy, spin–orbit coupling or a Hubbard U."}, "structure": {"cell": {"a": 9.366, "b": 5.649, "c": 11.037, "beta": 115.16}, "sites": [["Ca", "4e", 0.0196, 0.2031, 0.1392], ["Te", "4e", 0.266, 0.6802, 0.2251], ["Te", "4e", 0.3499, 0.1491, 0.4912], ["O", "4e", 0.1168, 0.6454, 0.5883], ["O", "4e", 0.146, 0.5053, 0.2919], ["O", "4e", 0.2017, 0.522, 0.8471], ["O", "4e", 0.2279, 0.0941, 0.6014], ["O", "4e", 0.4796, 0.6075, 0.0924]], "relaxed_in": "r²SCAN+rVV10", "starting_structure": "a measured one from the Crystallography Open Database", "before_relaxation": {"space_group": "P2_1/c", "cell": {"a": 9.382, "b": 5.709, "c": 11.132, "beta": 115.11}, "sites": [["Ca", "4e", 0.0191, 0.2031, 0.139], ["Te", "4e", 0.264, 0.678, 0.2205], ["Te", "4e", 0.3491, 0.1447, 0.4904], ["O", "4e", 0.1183, 0.6442, 0.5884], ["O", "4e", 0.1455, 0.5105, 0.2882], ["O", "4e", 0.203, 0.5176, 0.8467], ["O", "4e", 0.2264, 0.0903, 0.5982], ["O", "4e", 0.4774, 0.6062, 0.0903]]}}, "values": {"volume_Å3_per_atom": 16.52, "density_g_per_cm3": 4.72, "formation_energy_eV_per_atom": -1.802, "cohesive_energy_eV_per_atom": 4.49, "band_gap_eV": 3.75, "least_direct_gap_eV": 3.83, "formation_energy_with_spin_orbit_eV_per_atom": -1.788, "band_gap_with_spin_orbit_eV": 3.74, "magnetic_order": "none"}, "measured": ["Measured at an unlisted temperature: a = 9.382 Å, b = 5.709 Å, c = 11.132 Å and β = 115.11° (Weil and Stöger, Acta Crystallographica C, 2008; COD 2016767). The relaxed volume is 2.1% smaller. In the measured cell, the relaxed fractional coordinates put every atom within 0.05 Å of its measured place."], "notes_on_the_results": {"notes": ["Relaxed CaTe₂O₅: space group P2_1/c, 32 atoms in the primitive cell, 16.52 Å³ per atom, 4.72 g/cm³", "Neighbours: Ca has 7 O at 2.29 to 2.65 Å. Te1 has 4 O (3 at 1.85 to 1.99 and 1 at 2.39 Å). Te2 has 4 O at 1.87 to 2.17 Å. O1 and O2 have 1 Te at 1.85 to 1.87 Å and 2 Ca at 2.29 to 2.34 Å. O3 has 2 Te at 1.87 and 2.39 Å and 2 Ca at 2.54 and 2.65 Å. O4 has 2 Te at 1.99 and 2.02 Å (123° apart) and 1 Ca at 2.45 Å. O5 has 2 Te at 1.92 and 2.17 Å (103° apart). The shortest Ca–Ca distance is 3.73 Å.", "Formation energy: −1.802 eV per atom, from fcc Ca (space group Fm-3m), trigonal Te (space group P3_121) and O₂ molecules.", "Magnetism: no moments survive from a start with parallel spins.", "Band gap (r²SCAN+rVV10): 3.75 eV, indirect, from a point near k = (0.5, 0.25, 0) to Γ. The least direct gap is 3.83 eV, at Γ. Here k is in the reciprocal axes of the conventional cell.", "Band gap in r²SCAN+rVV10, with spin–orbit coupling: 3.74 eV, against 3.75 eV without it. With it the least direct gap is 3.81 eV.", "In r²SCAN+rVV10 the coupling raises the formation energy by 0.014 eV per atom, to −1.788."]}, "run_times": {"this_calculation": ["The learned potential PET-MAD, first guess at the structure, which DFT may not use (32 atoms): 17 s on 4 vCPUs (AMD EPYC).", "r²SCAN+rVV10 single point, 2 runs (32 atoms): 13 s (16 k-points, spin-polarised) and 34 s (96 k-points) on 16 vCPUs (AMD EPYC).", "r²SCAN+rVV10 single point (32 atoms, 12 k-points): 14 s on 4 vCPUs (Intel Xeon).", "r²SCAN+rVV10 relaxation (32 atoms, 16 k-points, 10 steps): 67 s on 16 vCPUs (AMD EPYC).", "r²SCAN+rVV10 single point with band energies, 2 runs (32 atoms, 24 k-points): 11 s (bands at 13 k-points) and 21 s (bands at 56 k-points) on 16 vCPUs.", "r²SCAN+rVV10+SOC single point with band energies (32 atoms, 12 k-points, bands at 14 k-points): 34 s on 16 vCPUs (AMD EPYC).", "Together these used 50 vCPU-minutes."]}}